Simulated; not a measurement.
{"formula": "Y2Ni3CuAl4", "space_group": "P-4m2", "property": "relaxed structure and formation energy", "method": {"name": "r²SCAN", "program": "dft", "known_error": "On alloys and other crystals with few anions or none in our tests, it missed measured formation enthalpies by 0.05 eV per atom and volumes by 1.5% on average. Its competing phases and elements may have used any of our builds. Put on one zero, their energies agreed within 0.13 meV per atom in nine of ten, but about one magnetic run in fifty ended in another state."}, "notes": ["A learned potential took the relaxation's first steps, and DFT finished it. No distortion of lower symmetry was looked for, except any that an order of spins or orbitals brings, so the crystal may be unstable against one.", "The hull is built from a list of measured and predicted phases of these elements, in the same method. Most of those were relaxed by a learned potential and then loosely by DFT, which in a few left the potential's cell as it was.", "In our tests the cohesive energies of 22 transition metals missed by 0.4 eV per atom on average, and a compound carries its elements' errors in proportion.", "The states at the Fermi level are averaged over about 0.1 eV.", "A label such as Ni1 counts that element's sites, in the structure's order.", "The formation energy is relative to hcp Y (ferromagnetic in r²SCAN, unlike the real metal; the moments lower that metal by about 40 meV per Y atom), ferromagnetic fcc Ni, fcc Cu and fcc Al.", "Our list of phases has no other structure of this formula, so none was compared."], "structure": {"cell": {"a": 4.121, "c": 9.692}, "sites": [["Y", "2g", 0, 0.5, 0.2468], ["Ni", "1a", 0, 0, 0], ["Ni", "2g", 0, 0.5, 0.631], ["Cu", "1b", 0.5, 0.5, 0], ["Al", "1c", 0.5, 0.5, 0.5], ["Al", "1d", 0, 0, 0.5], ["Al", "2g", 0, 0.5, 0.8736]], "relaxed_in": "r²SCAN", "before_relaxation": {"source": "a calculated one from the Alexandria database", "space_group": "P-4m2", "cell": {"a": 4.011, "c": 10.409}, "sites": [["Y", "2g", 0, 0.5, 0.2555], ["Ni", "1a", 0, 0, 0], ["Ni", "2g", 0, 0.5, 0.6361], ["Cu", "1b", 0.5, 0.5, 0], ["Al", "1c", 0.5, 0.5, 0.5], ["Al", "1d", 0, 0, 0.5], ["Al", "2g", 0, 0.5, 0.8689]]}}, "values": {"formation_energy_eV_per_atom": -0.541, "energy_above_hull_meV_per_atom": 68, "cohesive_energy_eV_per_atom": 4.59, "band_gap_eV": 0.0, "states_at_fermi_level_per_eV_per_atom": 0.69, "unenhanced_sommerfeld_coefficient_mJ_per_K2_per_mol_of_atoms": 1.63, "density_g_per_cm3": 5.3, "volume_Å3_per_atom": 16.46, "magnetic_order": "none", "dimensions_of_bonding": 3, "is_polar": false, "nearest_neighbours_Å": {"Ni–Al": 2.35, "Cu–Al": 2.4, "Y–Al": 3.14}, "neighbours": {"Y": "8 Al (4 at 3.14 and 4 at 3.20 Å), 6 Ni (4 at 3.15 and 2 at 3.16 Å) and 2 Cu at 3.16 Å", "Ni1": "4 Al at 2.40 Å, 4 Cu at 2.91 Å and 4 Y at 3.16 Å [distorted cuboctahedron]", "Ni2": "5 Al (1 at 2.35 and 4 at 2.42 Å) and 4 Y at 3.15 Å", "Cu": "4 Al at 2.40 Å, 4 Ni at 2.91 Å and 4 Y at 3.16 Å [distorted cuboctahedron]", "Al1 and Al2": "4 Ni at 2.42 Å, 4 Al at 2.91 Å and 4 Y at 3.20 Å [distorted cuboctahedron]", "Al3": "3 Ni (1 at 2.35 and 2 at 2.40 Å), 2 Cu at 2.40 Å and 4 Y at 3.14 Å"}, "shortest_distances_of_other_pairs_Å": {"Ni–Ni": 3.86}, "lowest_mixture_of_other_formulas": [{"formula": "YNiAl2", "space_group": "Cmcm", "share_of_atoms": 0.4, "formation_energy_eV_per_atom": -0.681, "structure_is_from": "the Materials Project"}, {"formula": "YNi3Al2", "space_group": "P6/mmm", "share_of_atoms": 0.3, "formation_energy_eV_per_atom": -0.611, "structure_is_by_analogy": true}, {"formula": "YCu4Al", "space_group": "Cmmm", "share_of_atoms": 0.15, "formation_energy_eV_per_atom": -0.332, "structure_is_by_analogy": true}, {"formula": "YNi2Al3", "space_group": "P6/mmm", "share_of_atoms": 0.15, "formation_energy_eV_per_atom": -0.686, "structure_is_from": "the Materials Project"}], "energy_above_that_mixture_meV_per_atom": 68}, "notes_on_the_results": {"notes": ["No lower state came from starting with parallel or opposed spins."]}, "run_times": {"relaxation_and_ground_state": ["The learned potential PET-OMat, first guess at the structure, which DFT may not use (10 atoms): 10 s on 4 vCPUs (AMD EPYC).", "r²SCAN single point, 11 runs: from 9 s (10 atoms, 196 k-points, light settings) to 47 s (20 atoms, 98 k-points, spin-polarised, light settings) on 4 vCPUs (AMD EPYC), summing to 4.0 min.", "r²SCAN single point (20 atoms, 108 k-points, spin-polarised, light settings): 29 s on 16 vCPUs (AMD EPYC).", "r²SCAN relaxation, 2 runs (10 atoms): 13 s (256 k-points, 6 steps) and 20 s (576 k-points, 5 steps) on 16 vCPUs (AMD EPYC).", "r²SCAN single point with band energies (10 atoms, 256 k-points, bands at 144 k-points): 13 s on 16 vCPUs (AMD EPYC).", "Together these used 37 vCPU-minutes."]}}